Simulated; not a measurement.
{"formula": "BaRhBiSb", "space_group": "Cmcm", "property": "electric field gradients and quadrupole couplings", "method": {"name": "r²SCAN+rVV10", "program": "dft", "known_error": "In our tests on 74 crystals, 83 quadrupole couplings of various elements lay typically 10% from the measured ones, and within 25% four times in five, though small ones can be far off."}, "notes": ["The gradients are for atoms at rest. Vzz is the tensor's principal value of largest size. A coupling is the size of eQVzz/h, for the isotope's tabulated quadrupole moment Q (Stone, IAEA, INDC(NDS)-0833, 2021, and for Bi arXiv:2503.19488). The gradients are calculated with harder PAW data than usual, which can change the gradients at elements other than Bi by about a tenth.", "Spin–orbit coupling is left out, which can move the gradients at and beside Bi and Sb. In our tests it moved some heavy elements' by next to nothing, and Bi's in Bi₂Se₃ by over half."], "caution": "Some of these results are doubtful; see the notes after them.", "values": {"sites": {"Ba": {"Vzz_1e21_V_per_m2": 3.12, "asymmetry": 0.24, "isotope": "137Ba", "quadrupole_coupling_size_MHz": 17.8, "highest_NQR_line_MHz": 8.98}, "Rh": {"Vzz_1e21_V_per_m2": -2.38, "asymmetry": 0.69}, "Bi": {"Vzz_1e21_V_per_m2": -33.0, "asymmetry": 0.28, "Vzz_axis": "along b", "isotope": "209Bi", "quadrupole_coupling_size_MHz": 337, "highest_NQR_line_MHz": 55.8}, "Sb": {"Vzz_1e21_V_per_m2": 31.1, "asymmetry": 0.58, "isotope": "121Sb", "quadrupole_coupling_size_MHz": 409, "highest_NQR_line_MHz": 116}}}, "structure": {"cell": {"a": 4.91, "b": 18.751, "c": 4.921}, "sites": [["Ba", "4c", 0, 0.1049, 0.25], ["Rh", "4c", 0, 0.3176, 0.25], ["Bi", "4c", 0, 0.7492, 0.25], ["Sb", "4c", 0, 0.4539, 0.25]], "relaxed_in": "r²SCAN+rVV10", "starting_structure": "a calculated one from the Open Quantum Materials Database"}, "ground_state": {"method": "r²SCAN+rVV10", "program": "dft", "energy_above_hull_meV_per_atom": 69, "magnetic_order": "none"}, "notes_on_the_results": {"notes": ["By Löwdin's projections, Bi's p orbital along the axis of Vzz holds 1.19 electrons, and the two across it 1.01 each on average. These counts move charge from anions to cations, so they compare only between sites with like neighbours, and to about 0.03 electron. In our tests an imbalance of under 0.2 electron followed the gradient poorly.", "At Ba, Rh and Sb, a coarser mesh of k-points may change the gradient by up to a quarter, or by 0.04 × 10²¹ V/m² where it is small."]}, "run_times": {"this_property": ["r²SCAN+rVV10 single point with electric field gradients, 2 runs (8 atoms, 800 eV cutoff): 82 s (972 k-points) and 2.2 min (1,944 k-points) on 16 vCPUs (Intel Xeon).", "r²SCAN+rVV10 single point (8 atoms, 400 k-points): 8 s on 16 vCPUs (AMD EPYC).", "Together these used 59 vCPU-minutes."]}}